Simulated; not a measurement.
{"formula": "KCeTeBr2", "space_group": "Cmcm", "property": "electric field gradients and quadrupole couplings", "method": {"name": "r²SCAN+rVV10", "program": "dft", "known_error": "In our tests on 74 crystals, none a known magnet or with a U, 83 quadrupole couplings lay typically 10% from the measured ones, but small ones can be far off, and in four salts with nearly degenerate d orbitals Fe's Mössbauer splittings were mostly 1.6 to 3 times too large."}, "notes": ["The gradients are for atoms at rest. Vzz is the tensor's principal value of largest size. A coupling is the size of eQVzz/h, for the isotope's tabulated quadrupole moment Q (Stone, IAEA, INDC(NDS)-0833, 2021).", "Spin–orbit coupling is left out, which can move the gradients at and beside Ce and Te. In our tests it moved some heavy elements' by next to nothing, and Bi's in Bi₂Se₃ by over half.", "The gradients are those of the magnetic state, whose order, uneven filling of the orbitals or slight distortion can give a site a gradient or an asymmetry that the structure's symmetry forbids. Where it makes a site's atoms differ, the largest is given. An NQR line leaves out the hyperfine field of that order, which would split it.", "The remaining notes are on the crystal's structure and ground state.", "r²SCAN leaves the 4f electron of trivalent Ce at the Fermi level, which can make an insulator a metal. A partly filled 4f shell has several states in r²SCAN, and a calculation can end in one that is up to 0.1 eV per atom above the lowest.", "Beside the open 4f shell of trivalent Ce, Eu or Yb, the gap in r²SCAN+rVV10 usually opens at the 4f levels, and was 4 to 8 times too narrow in our tests on five oxides.", "r²SCAN+rVV10 can choose the wrong magnetic order, or give one to a crystal that really has none."], "values": {"sites": {"K": {"Vzz_1e21_V_per_m2": -0.86, "asymmetry": 0.05, "isotope": "39K", "quadrupole_coupling_size_MHz": 1.26, "highest_NQR_line_MHz": 0.629}, "Ce": {"Vzz_1e21_V_per_m2": null}, "Te": {"Vzz_1e21_V_per_m2": -12.8, "asymmetry": 0.13}, "Br": {"Vzz_1e21_V_per_m2": 4.81, "asymmetry": 0.47, "Vzz_axis": "along b (towards a neighbouring Ce)", "isotope": "79Br", "quadrupole_coupling_size_MHz": 35.9, "highest_NQR_line_MHz": 18.6}}}, "structure": {"cell": {"a": 4.573, "b": 18.072, "c": 8.967}, "sites": [["K", "4c", 0, 0.2913, 0.25], ["Ce", "4a", 0, 0, 0], ["Te", "4c", 0, 0.5006, 0.25], ["Br", "8f", 0, 0.1592, 0.5051]], "relaxed_in": "r²SCAN+rVV10", "starting_structure": "a calculated one from the Alexandria database"}, "ground_state": {"method": "r²SCAN+rVV10", "program": "dft", "energy_above_hull_meV_per_atom": 69, "magnetic_order": "antiferromagnetic"}, "notes_on_the_results": {"notes": ["In 10²¹ V/m², Vzz comes out as −10.6 (asymmetry 0.05) at Ce. That isn't given as a value, since the f shell may be partly filled, and this calculation can't be relied on for which of its orbitals are filled.", "By Löwdin's projections, Br's p orbital along the axis of Vzz holds 1.79 electrons, and the two across it 1.89 each on average. These counts move charge from anions to cations, so they compare only between sites with like neighbours, and to about 0.03 electron. In our tests an imbalance of under 0.2 electron followed the gradient poorly."]}, "run_times": {"this_property": ["r²SCAN+rVV10 single point with electric field gradients (10 atoms, 144 k-points, spin-polarised): 95 s on 16 vCPUs (Intel Xeon).", "r²SCAN+rVV10 single point (10 atoms, 144 k-points, spin-polarised): 1.8 min on 16 vCPUs (Intel Xeon).", "Together these used 54 vCPU-minutes."]}}